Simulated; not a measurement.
{"formula": "Mn2VGe", "space_group": "Fm-3m", "property": "optical response and colour of a metal", "method": {"name": "r²SCAN", "program": "dft", "known_error": "In our tests on 21 metals, its reflectance near 633 nm missed the measured one by 4 percentage points in the median, but by 19 to 28 in copper, TiN and AuAl₂, and in an earlier test by 38 in VN."}, "notes": ["The spectrum is that of independent particles, without local fields or spin–orbit coupling. The free electrons' damping isn't calculated, but taken as 0.1 eV. The transitions between bands are smeared by 0.1 eV, and their lifetimes, which would smooth peaks and dips, are left out.", "A reflectance is a flat surface's at normal incidence, and the colour is that of its mirror reflection in daylight. They and ε are means over polarisations. The film is free-standing and has that mean ε, and the sunlight is AM1.5G. The sphere is far smaller than the wavelength, and a value for a range is a mean over photon energy. The dip is the lowest clear local minimum from 390 to 750 nm, and its place is only rough.", "These are the figures of the magnetic order that is given, and can change much with that order. The plasma energy and colour can be far off if the moments are false.", "The lowest plasmon is taken as the first energy at which ε₁ rises through zero with an ε₂ under 2, or under 5 if that zero is sharp. The strongest peak of energy loss can lie far higher. Over 8 eV ε₁ often grazes zero, so the plasmon can be many eV wide, and another zero could have counted. Its energy hasn't been tested against measurement.", "The remaining notes are on the crystal's structure and ground state.", "r²SCAN can give a metal moments that are too large, or that the real one lacks, and can choose the wrong order.", "r²SCAN's large moments on Mn made several metals' volumes over 5% too large in our tests."], "structure": {"cell": {"a": 6.057}, "sites": [["Mn", "8c", 0.25, 0.25, 0.25], ["V", "4a", 0, 0, 0], ["Ge", "4b", 0.5, 0.5, 0.5]], "relaxed_in": "r²SCAN", "starting_structure": "a calculated one from the Materials Project"}, "values": {"unscreened_plasma_energy_of_free_electrons_eV": 2.78, "lowest_plasmon_eV": 17.75, "interband_onset_eV": null, "reflectance_percent": {"450 nm": 50, "550 nm": 53, "633 nm": 56, "650 nm": 56}, "permittivity_at_633_nm": {"ε1": 7.7, "ε2": 28}, "dip_in_reflectance": {"wavelength_nm": 470, "reflectance_percent": 50}, "interband_ε2": {"0.5 eV": 19, "0.75 eV": 17, "1 eV": 16, "1.25 eV": 17, "1.5 eV": 23, "2 eV": 27, "3 eV": 21, "5 eV": 11}, "colour_CIELAB": {"L*": 78, "a*": 2, "b*": 2, "C*": 3}, "sunlight_absorbed_by_an_opaque_piece_percent": 48, "daylight_through_a_10_nm_film_percent": 19, "absorption_of_a_small_sphere_in_water_um2_per_um3": {"400 to 700 nm": 10, "700 to 1350 nm": 2.7}, "mean_interband_ε2_from_800_to_2500_nm": 18}, "ground_state": {"method": "r²SCAN", "program": "dft", "energy_above_hull_meV_per_atom": 0, "magnetic_order": "ferrimagnetic"}, "notes_on_the_results": {"notes": ["The mean ε₁ first rises through zero at 0.44 eV, but with an ε₂ of 27 that is too damped to count as a plasmon. The lowest zero that is sharp, or has little loss, is the plasmon at 17.75 eV.", "Up to 8 eV, the mean ε₂ of the transitions between bands has local peaks of 34 at 1.8 eV and 19 at 4.4 eV. It is already over 1 at 0.3 eV, the lowest energy that is looked at, so no onset is given. A clear window, in which it stays under 1 just above the plasmon, is looked for only where the plasmon lies under 5 eV.", "Between 0.5 and 5 eV, a small sphere of it in water absorbs with its most prominent peak at 3.64 eV, where its cross-section for each volume is 32 μm² per μm³ and ε is 0.23 + 11i. By 5 eV that cross-section has risen further, to 47. The sphere's plasmon needs ε₁ near −3.5 and a small ε₂."]}, "run_times": {"this_property": ["r²SCAN single point with independent-particle optics (4 atoms, 16×16×16 k-mesh, 33 empty bands, spin-polarised): 4.6 min on 4 vCPUs (AMD EPYC)."]}}